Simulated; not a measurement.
{"step": "MoH2(cyclo[CCHCHCHCH])(Cp)* → MoH2(Cp)* + cyclo[CCHCHCHCH]*", "abbreviations": {"Cp": "cyclopentadienyl, C5H5"}, "face": "hexagonal MoSi₂(10-11)", "about": "Part of a network of reactions for the thermal atomic layer deposition of MoSi2 on itself. The slab was cut from the crystal at rev-vdW-DF2's lattice (a = 4.612, c = 6.600 Å), and is 6.8 Å thick, with its lowest 45% of atoms held and Si outermost. In rev-vdW-DF2 it had the lowest surface energy, by only 0.7%, of 24 endings of 6 low-index faces that aren't polar, each in its smallest cell, at chemical potentials midway between those of the film's equilibria with its two neighbouring solids. In rev-vdW-DF2's tests of this slab with Cl, CO and an adatom, a finer k-mesh than the energies' moved an energy of adsorption by up to 0.02 eV (1.5%), a wider cell (where the site was the same) by 0.02 eV (1.3%), and more held layers by 0.03 eV (2.0%), where the percentages are of those energies' mean size. The solid MoSi2 of a cycle's reactions is the usual form, against which this one's static energy is +0.028 eV an atom in rev-vdW-DF2. The film is taken to be this form of the crystal, though it may grow in another, or be amorphous.", "method": "Plane-wave PAW DFT in our DFT code. rev-vdW-DF2 made the structures and vibrations, from starts that learned potentials proposed, and r²SCAN+rVV10, optB88-vdW and RPBE are single points on those structures. optB88-vdW is close kin to rev-vdW-DF2, so their agreement shows little, and RPBE has no dispersion, so it binds large fragments too weakly. A star marks what is adsorbed. Each fragment is alone in its cell on a clean face, where a film that grows is crowded and rough. Energies are electronic, with no zero-point energy unless they say so. The slab is Mo30Si70, with its lowest 45 atoms held, in a cell of 1.78 nm² by 25 Å, with a dipole correction. Its k-mesh is 2×2 shifted for structures and 2×2 shifted for energies, which are extrapolated from a Gaussian smearing of 0.2 eV. Each energy had a search for lower electronic states. rev-vdW-DF2's also tested for a magnet, and the other methods have spin only where it found one. Wavenumbers are with the slab held still, so by the reduced mass the stretch of a bond to one of its atoms is too low, by up to about half where that atom is much the lighter. Reactants and products are each at their lowest found, and apart, from runs that aren't among those timed here. Atoms count as bonded within 1.22 times the sum of their covalent radii plus 0.1 Å, and hollows of different stacking aren't told apart.", "search": "The learned potential PET-MAD began 32 scans, and refined the lowest, which it also tried at 24 other places. Another learned potential climbed from 32 copies of the lowest tops. DFT tried 2 of the lowest paths, and a lower one may exist. Moves between sites and conformers are taken to be faster than the step. One calculator jumped between all these structures, which is the likely cause of any warning on its trajectory's energy.", "known_errors": ["Against 15 barriers of small molecules on Ru, Rh, Ir and NiAl, derived from measurements (three are those of functionals that match molecular beams, one of them RPBE), the mean absolute error was 0.41 eV (46% of the mean size) in rev-vdW-DF2, 0.50 (55%) in r²SCAN+rVV10, 0.35 (39%) in optB88-vdW and 0.16 (18%) in RPBE. On average rev-vdW-DF2 put the 7 from the gas 0.56 eV (77%) too low, the 5 splittings on the surface 0.29 eV (31%) too low and the 3 recombinations 0.28 eV (22%) too high. In rev-vdW-DF2, 29 differences between them of over 0.2 eV (0.87 on average) were 58% off, and 86% had the right sign. So rev-vdW-DF2 missed our pass mark (0.2 eV and 25%, with differences under 50% off and 85% right in sign). RPBE met it. Trends between faces are barely tested. No measured case had a halogen, a precursor or a large ligand, or was on Mo or a silicide.", "In all 26 whole reactions that were checked against tabulated enthalpies (of metal halides, carbonyls and RuO₄), all four methods put the way from the gaseous precursor to the film too far uphill, by a mean 1.6 to 1.9 eV a molecule (47% to 57% of the mean size). Their spread doesn't show this error, and how it's shared among the steps is unknown.", "A random 162 steps were searched again on PET-MAD alone, about three times as hard and from another seed. In rev-vdW-DF2 its top was over 0.1 eV lower (about 14% of a typical barrier) in 24, and that much higher in 11. Only 10 of the lower ones were converged saddles that lead to the products, and those were at most 0.5 eV lower.", "As a test of the program alone, VASP made r²SCAN+rVV10 single points on the same structures for 1099 steps of smaller fragments without spin. Its barriers differed from our DFT code's by a mean 0.004 eV (0.6% of their mean size), and by at most 0.03."], "outcome": "The top is a saddle that was converged on DFT's forces, with a negative curvature along its mode. DFT relaxations from its two sides gave the structures before and after it. Those could stop at 0.05 eV/Å, so either may be a shelf and no true minimum.", "top_above_the_reactants_eV": {"rev-vdW-DF2": 0.29, "r²SCAN+rVV10": 0.29, "optB88-vdW": 0.26, "RPBE": 0.19, "range": "0.10 eV, 39% of their mean size (0.03 eV without RPBE)"}, "reaction_energy_eV": {"rev-vdW-DF2": -0.76, "r²SCAN+rVV10": -0.82, "optB88-vdW": -0.75, "RPBE": -0.76, "range": "0.07 eV, 9% of their mean size (0.07 eV without RPBE)", "signs": "agree"}, "rates": {"about": "By transition-state theory, at kT/h over the highest in free energy of the top and the two sides, with no tunnelling, diffusion or count of equivalent paths. Where two fragments meet, a constant is per site, and is to be multiplied by both coverages. The adsorbate's atoms vibrate harmonically on a rigid slab, with imaginary modes and those under 50 cm⁻¹ raised to that, which understates the entropy of what is loosely bound.", "°C": [200, 300, 400], "forward": {"rev-vdW-DF2_zero_point_change_to_the_top_eV": -0.02, "rev-vdW-DF2_prefactor_over_the_top_at_300_°C_per_s": "6.4e+12", "log10_rate_constant_per_s": {"rev-vdW-DF2": [9.9, 10.4, 10.8], "r²SCAN+rVV10": [9.9, 10.4, 10.8], "optB88-vdW": [10.2, 10.7, 11.0], "RPBE": [11.0, 11.3, 11.6], "range": [1.1, 0.9, 0.8], "range_without_RPBE": [0.3, 0.3, 0.2]}}, "backward": {"rev-vdW-DF2_zero_point_change_to_the_top_eV": -0.02, "rev-vdW-DF2_prefactor_over_the_top_at_300_°C_per_s": "1.0e+13", "log10_rate_constant_per_s": {"rev-vdW-DF2": [2.1, 4.0, 5.4], "r²SCAN+rVV10": [1.4, 3.5, 4.9], "optB88-vdW": [2.5, 4.3, 5.7], "RPBE": [3.2, 4.9, 6.2], "range": [1.8, 1.4, 1.3], "range_without_RPBE": [1.1, 0.8, 0.8]}}}, "in_rev-vdW-DF2": {"apart": {"MoH2(cyclo[CCHCHCHCH])(Cp)*": "Mo to 1 Mo and 4 Si; C to 1 Si (×2); H to 1 Mo", "MoH2(Cp)*": "Mo to 1 Mo and 4 Si; H to 1 Mo", "cyclo[CCHCHCHCH]*": "C to 1 Mo and 1 Si; C to 1 Si"}, "along_the_path": {"before": {"eV_against_the_top_on_the_structures_mesh": -0.28, "parting_Mo1–C12_Å": 2.34, "bonded": "Mo to 1 Mo and 4 Si; C to 1 Si (×2); H to 1 Mo"}, "top": {"eV_against_the_top_on_the_structures_mesh": 0.0, "parting_Mo1–C12_Å": 2.92, "bonded": "Mo to 1 Mo and 4 Si; C to 1 Si (×2); H to 1 Mo; H to 1 Si"}, "after": {"eV_against_the_top_on_the_structures_mesh": -0.46, "parting_Mo1–C12_Å": 3.58, "bonded": "Mo to 1 Mo and 4 Si; C to 1 Si (×2); H to 1 Mo; H to 1 Si"}}, "at_the_top": {"bonds_to_the_slab_Å": {"Mo1–Si(s)": [2.55, 2.61, 2.67, 2.68], "Mo1–Mo(s)": [3.08], "C12–Si(s)": [1.85], "C13–Si(s)": [2.06], "H21–Mo(s)": [1.9], "H22–Si(s)": [1.9]}, "own_bonds_Å": {"Mo1–C2": 2.32, "Mo1–C4": 2.35, "C2–C4": 1.43, "Mo1–C6": 2.36, "C4–C6": 1.42, "Mo1–C8": 2.35, "C6–C8": 1.43, "Mo1–C10": 2.35, "C2–C10": 1.43, "C8–C10": 1.43, "C12–C13": 1.5, "C13–C15": 1.45, "C15–C17": 1.38, "C12–C19": 1.41, "C17–C19": 1.42, "Mo1–H21": 1.82, "Mo1–H22": 1.75}, "bader_charge_e": -1.16, "bader_charges_e": {"Mo1": 0.86, "C2": -0.13, "C4": -0.12, "C6": -0.12, "C8": -0.12, "C10": -0.12, "C12": -0.8, "C13": -0.45, "C15": -0.04, "C17": -0.03, "C19": -0.05}, "work_function_eV": {"clean": 5.08, "with_it": 4.24}, "d_band_centre_of_the_bonded_atoms_when_clean_eV": -0.27, "largest_move_of_a_slab_atom_Å": 0.28, "wavenumbers_cm-1": "173i 51 68 79 86 105 152 169 179 188 237 331 334 337 358 542 557 575 584 593 620 705 734 800 809 813 818 820 822 828 837 862 891 901 909 989 991 995 1013 1042 1050 1064 1089 1102 1174 1178 1228 1242 1245 1315 1339 1348 1370 1404 1412 1462 1661 3038 3098 3112 3114 3129 3139 3143 3150 3162", "structure_Å": "Mo1 0.00 0.00 1.08; C2 -0.18 0.61 3.31; H3 0.31 1.49 3.71; C4 0.36 -0.72 3.29; H5 1.35 -1.00 3.63; C6 -0.60 -1.59 2.72; H7 -0.50 -2.66 2.57; C8 -1.76 -0.81 2.40; H9 -2.68 -1.19 1.96; C10 -1.52 0.54 2.80; H11 -2.23 1.36 2.74; C12 2.88 -0.12 1.55; C13 3.32 1.28 1.84; H14 2.56 2.06 1.96; C15 4.34 1.15 2.87; H16 4.84 1.99 3.35; C17 4.56 -0.19 3.13; H18 5.32 -0.59 3.80; C19 3.68 -0.97 2.33; H20 3.70 -2.06 2.25; H21 -1.41 -0.58 0.10; H22 0.71 1.59 0.86; Mo(s) -1.32 0.03 -1.70; Si(s) 0.92 1.27 -1.00; Si(s) 0.30 -2.01 -0.45; Si(s) -1.48 1.96 0.03; Si(s) 2.30 -0.64 -0.14; Si(s) 3.99 1.76 -0.04"}}, "notes": ["Whatever has over nine atoms other than H is in a wider cell than the rest. Each energy is taken against its own cell's clean slab."], "run_times": ["a search for a fragment's poses with the learned potential PET-MAD (122 atoms): 1,600 s on 16 vCPUs (AMD EPYC).", "a search for a step's saddles with the learned potential PET-MAD (122 atoms): 2,260 s on 16 vCPUs (AMD EPYC).", "rev-vdW-DF2 search for a saddle and its ends in our DFT code, with the learned potential PET-MAD choosing the steps (122 atoms): 1,963 s on 16 vCPUs (Intel Xeon).", "rev-vdW-DF2 relaxation of a slab in our DFT code (100 atoms): 159 s on 16 vCPUs (Intel Xeon).", "rev-vdW-DF2 single point on a slab in our DFT code, with a search for lower electronic states, 3 runs (100 to 122 atoms): 22 to 241 s each on 16 vCPUs (AMD EPYC).", "r²SCAN+rVV10 single point on a slab in our DFT code, with a search for lower electronic states, 2 runs (100 to 122 atoms): 117 to 241 s each on 16 vCPUs (AMD EPYC, Intel Xeon).", "optB88-vdW single point on a slab in our DFT code, with a search for lower electronic states, 2 runs (100 to 122 atoms): 34 to 60 s each on 16 vCPUs (AMD EPYC, Intel Xeon).", "RPBE single point on a slab in our DFT code, with a search for lower electronic states, 2 runs (100 to 122 atoms): 27 to 56 s each on 16 vCPUs (AMD EPYC, Intel Xeon).", "searches for saddles and their ends with a learned potential, and not DFT (122 atoms): 40 s on one shared H100.", "rev-vdW-DF2 force constants of an adsorbate by finite differences in our DFT code, 4 runs (122 atoms): 678 to 879 s each on 16 vCPUs (AMD EPYC)."]}